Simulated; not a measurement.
{"formula": "CaMgAg4Ga2", "space_group": "R-3m", "property": "plasma frequency and Fermi velocity", "method": {"name": "r²SCAN", "program": "The DFT code and BoltzTraP2 26.3.1", "known_error": "In our tests on 28 metals, its plasma frequencies missed the measured ones by 13% in the median and were mostly too high, most of all in the magnets Fe and FeSn, at 1.7 and 2.6 times the measured."}, "notes": ["BoltzTraP2 interpolated the bands from 1030 irreducible k-points. The sums over the Fermi surface are at 300 K, without spin–orbit coupling. The plasma frequency is Drude's, unscreened. All electrons are taken to have one mean free path λ, which isn't calculated. Correlations that make electrons heavier are left out."], "values": {"plasma_frequency_eV": 6.27, "rms_fermi_velocity_1e5_m_per_s": 9.46, "resistivity_times_mean_free_path_1e-16_ohm_m2": 12.4, "lowest_plasma_frequency_eV": 5.35, "highest_plasma_frequency_eV": 6.68, "resistivity_times_mean_free_path_along_best_axis_1e-16_ohm_m2": 10.9, "resistivity_times_mean_free_path_along_worst_axis_1e-16_ohm_m2": 17.0}, "structure": {"cell": {"a": 4.582, "c": 24.943}, "sites": [["Ca", "3a", 0, 0, 0], ["Mg", "3b", 0, 0, 0.5], ["Ag", "6c", 0, 0, 0.1294], ["Ag", "6c", 0, 0, 0.3944], ["Ga", "6c", 0, 0, 0.2486]], "relaxed_in": "r²SCAN", "starting_structure": "a calculated one from the Alexandria database"}, "ground_state": {"method": "r²SCAN", "program": "dft", "energy_above_hull_meV_per_atom": 124, "magnetic_order": "none"}, "notes_on_the_results": {"notes": ["The plasma frequency is 6.68 eV in the ab plane and 5.35 along c, with a root mean square of 6.27. On their own k-mesh, these sums have 0.32 states per eV and atom at the Fermi level.", "The resistivity times λ is 10.9 × 10⁻¹⁶ Ω m² in the ab plane and 17.0 along c, with a harmonic mean of 12.4."]}, "run_times": {"this_property": ["r²SCAN single point with band energies, 2 runs (8 atoms, 338 k-points): 19 s (bands at 58 k-points) and 30 s (bands at 144 k-points) on 4 vCPUs (Intel Xeon).", "r²SCAN single point with band energies, 5 runs (8 atoms, 338 k-points): from 11 s (bands at 320 k-points) to 16 s (bands at 1,030 k-points) on 16 vCPUs (AMD EPYC), summing to 67 s.", "BoltzTraP2, band interpolation and Boltzmann transport, 4 runs (8 atoms, 6 bands): from 12 s (58 irreducible k-points) to 15 s (1,030 irreducible k-points) on 4 vCPUs (AMD EPYC), summing to 52 s.", "Together these used 25 vCPU-minutes."]}}